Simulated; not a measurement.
{"formula": "RbCu2VS4", "space_group": "Ama2", "property": "Seebeck coefficient against doping and temperature", "of": {"carriers": "electrons"}, "method": {"name": "Boltzmann equation at a constant relaxation time, on HSE06's bands with spin–orbit coupling, as our own script fitted them to its levels and r²SCAN's", "program": "The DFT code and BoltzTraP2 26.3.1", "known_error": "In our only tests with gaps over 1 eV in r²SCAN, on three oxides and TiCoSb, whose gaps reach 2.2 eV, it fell short of all 14 measured coefficients, typically by a third."}, "notes": ["BoltzTraP2 interpolated the bands from 117 k-points that symmetry leaves distinct, and misses further points near the edges by about 3 meV.", "Each mass is that of one parabolic band with as many electrons and the same conductivity or Seebeck coefficient.", "The values without an axis are for grains of all orientations side by side.", "While one sign of carrier conducts, the coefficient depends on how the relaxation time changes with energy, and not on its length. The second set of values has scattering in proportion to the density of states, which in doped crystals missed measurements by more, nearly always falling short, and sometimes had the wrong sign.", "Doping only moves the Fermi level in the static crystal's bands, which is crude at 10²¹ per cm³. Phonon drag and polarons are left out, and whether the crystal can be so doped or so heated isn't calculated.", "The remaining notes are on the crystal's structure and ground state.", "r²SCAN puts Cu's and Ag's filled d levels too high, so such a compound's gap is typically 0.6 to 1.1 eV too narrow, and can close."], "caution": "Some of these results are doubtful; see the notes after them.", "values": {"net_doping_per_cm3": [1e+18, 1e+19, 1e+20, 1e+21], "seebeck_coefficient_microvolt_per_K": {"300 K": [-730, -532, -336, -151], "600 K": [-800, -602, -404, -207], "900 K": [-833, -635, -437, -239]}, "seebeck_coefficient_with_scattering_by_density_of_states_microvolt_per_K": {"300 K": [-674, -476, -281, -107], "600 K": [-764, -565, -368, -177], "900 K": [-810, -611, -413, -218]}, "seebeck_coefficient_by_axis_microvolt_per_K": {"a": {"300 K": [-811, -612, -414, -212], "600 K": [-842, -643, -444, -241], "900 K": [-859, -660, -462, -260]}, "b": {"300 K": [-714, -516, -319, -130], "600 K": [-786, -588, -390, -195], "900 K": [-826, -628, -430, -233]}, "c": {"300 K": [-725, -526, -330, -145], "600 K": [-794, -596, -398, -202], "900 K": [-828, -630, -432, -234]}}, "conductivity_over_relaxation_time_1e18_per_ohm_m_s": {"300 K": [0.0058, 0.058, 0.58, 5.2], "600 K": [0.0043, 0.043, 0.43, 4.0], "900 K": [0.0034, 0.034, 0.33, 3.2]}, "conductivity_over_relaxation_time_by_axis_1e18_per_ohm_m_s": {"a": {"300 K": [0.0016, 0.017, 0.17, 2.0], "600 K": [0.002, 0.02, 0.2, 2.1], "900 K": [0.0018, 0.018, 0.18, 1.8]}, "b": {"300 K": [0.0039, 0.039, 0.38, 3.2], "600 K": [0.0025, 0.025, 0.25, 2.2], "900 K": [0.0019, 0.019, 0.19, 1.7]}, "c": {"300 K": [0.012, 0.12, 1.2, 10], "600 K": [0.0084, 0.084, 0.83, 7.7], "900 K": [0.0064, 0.064, 0.64, 6.0]}}, "fermi_level_above_the_conduction_band_bottom_eV": {"300 K": [-0.16, -0.1, -0.04, 0.04], "600 K": [-0.38, -0.26, -0.14, -0.01], "900 K": [-0.61, -0.43, -0.25, -0.07]}, "conductivity_mass_in_electron_masses": {"300 K": [4.8, 4.8, 4.9, 5.4], "600 K": [6.5, 6.5, 6.6, 7.1], "900 K": [8.4, 8.4, 8.4, 8.9]}, "seebeck_mass_in_electron_masses": {"300 K": [6.3, 6.3, 6.3, 6.2], "600 K": [5.4, 5.4, 5.4, 5.1], "900 K": [4.6, 4.6, 4.6, 4.4]}, "highest_power_factor_over_relaxation_time_1e10_W_per_m_K2_s": {"300 K": 12, "600 K": 17, "900 K": 18}, "doping_at_that_power_factor_per_cm3": {"300 K": 8e+20, "600 K": 1e+21, "900 K": 1e+21}, "seebeck_coefficient_at_that_power_factor_microvolt_per_K": {"300 K": -165, "600 K": -207, "900 K": -239}, "gap_of_these_bands_eV": 2.13}, "structure": {"cell": {"a": 7.404, "b": 18.397, "c": 5.391}, "sites": [["Rb", "4b", 0.25, 0.1826, 0], ["Cu", "4a", 0, 0, 0.2629], ["Cu", "4b", 0.25, 0.396, 0.2464], ["V", "4b", 0.25, 0.3934, 0.7468], ["S", "4b", 0.25, 0.2991, 0.5096], ["S", "4b", 0.25, 0.4927, 0.5137], ["S", "8c", 0.0095, 0.3942, 0.9814]], "relaxed_in": "r²SCAN", "starting_structure": "a measured one from the Crystallography Open Database"}, "ground_state": {"method": "r²SCAN", "program": "dft", "energy_above_hull_meV_per_atom": 0, "magnetic_order": "none"}, "notes_on_the_results": {"notes": ["The bands are r²SCAN's, corrected by a fit to HSE06's own levels at 48 k-points. Near the edges the fit misses a point that is left out of it by about 10 meV, on average.", "The bands have a gap of 2.13 eV, against a gap of 1.27 eV in r²SCAN with spin–orbit coupling.", "Within 0.3 eV of their bottom, the conduction bands have minima at the zone-boundary point k = (0.5, 0, 0) (one valley), at the zone-boundary point k = (0.5, 0, 0) (one valley, 0.03 eV higher), at the zone-boundary point k = (0, 0.5, 0.5) (one valley, 0.08 eV higher), at a point near k = (0.17, 1, 0) (2 valleys, in one spin–orbit branch, 0.15 eV higher) and further off at other points. Here k is in the reciprocal axes of the conventional cell. Near the conduction band's bottom the fit misses one of HSE06's own levels by 72 meV, so a valley there may be only the fit's, and the electrons' masses and coefficients may be well off. Valleys with a barrier of under 15 meV between them count as one. Where the coupling parts the spins, a valley that is named for a point may lie beside it.", "The highest power factor is sought among the dopings of 10¹⁷ to 10²¹ per cm³ that give the coefficient the carriers' own sign, and leave the Fermi level within 0.5 eV of the gap. At 600 and 900 K it is still rising at one of those limits."]}, "run_times": {"this_property": ["r²SCAN+SOC single point with band energies, 5 runs (16 atoms, 36 k-points): from 21 s (bands at 4 k-points) to 78 s (bands at 64 k-points) on 16 vCPUs (AMD EPYC), summing to 3.5 min.", "Gaussian-process model of a hybrid's correction to the bands, 4 runs: 2 to 4 s each on 4 vCPUs (Intel Xeon), summing to 10 s.", "HSE06+SOC single point with band energies, 6 runs (16 atoms, 15 k-points, light settings): from 83 s to 2.3 min (both of those: bands at 6 k-points) on 32 vCPUs, summing to 11 min.", "BoltzTraP2, band interpolation and Boltzmann transport (16 atoms, 32 bands, 117 irreducible k-points): 6 s on 4 vCPUs (Intel Xeon).", "BoltzTraP2, band interpolation and search for valleys (16 atoms, 32 bands, 117 irreducible k-points): 3 s on 4 vCPUs (Intel Xeon).", "Together these used 6.8 vCPU-hours."]}}